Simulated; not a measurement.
{"material": "amorphous In₁₀Ge₅S₈₅", "nominal_atomic_percent": {"Ge": 5.0, "In": 10.0, "S": 85.0}, "how_its_cells_were_made": "A learned potential (a NEP) cooled 6 melts of about 100 atoms (starting temperature 1200 K) at 0.7 K/ps, under 0.3 GPa, and another, PET-MAD, annealed them. VASP, in r²SCAN+rVV10 without spin, then relaxed each glass's atoms and volume at 0 K. The melts were cooled under a load, which was chosen to bring six trial glasses near their measured densities. So fast a quench leaves more disorder than a real glass has, and the composition may really crystallise or unmix.", "cell": "Number 5 of 6. One cell's values scatter about the glass's.", "atoms_in_the_cell": {"Ge": 5, "In": 10, "S": 85}, "structure": {"method": "A learned potential's quench, last relaxed in r²SCAN+rVV10 by our DFT code.", "cubic_cell_side_angstrom": 13.817, "positions_angstrom": {"Ge": [[7.27, 4.59, 1.01], [1.92, 5.73, 5.04], [10.87, 0.77, 4.57], [8.37, 5.47, 7.75], [13.77, 9.14, 8.85]], "In": [[11.09, 6.67, 10.59], [4.7, 8.85, 10.23], [4.39, 6.8, 0.35], [0.04, 3.61, 12.1], [2.81, 5.93, 8.83], [4.22, 3.29, 12.21], [10.8, 5.08, 13.55], [1.58, 7.58, 12.19], [1.6, 4.59, 1.44], [7.58, 6.49, 12.14]], "S": [[3.58, 13.72, 1.46], [1.37, 5.03, 7.04], [12.93, 4.16, 0.6], [9.65, 2.29, 5.71], [8.86, 11.57, 10.63], [10.36, 9.44, 6.83], [3.24, 3.4, 9.79], [2.53, 13.71, 4.52], [10.07, 6.1, 2.1], [5.27, 1.04, 11.96], [3.41, 1.58, 7.11], [9.5, 13.63, 3.06], [12.52, 1.73, 3.41], [9.97, 7.34, 12.68], [12.51, 0.18, 2.03], [4.03, 6.59, 5.21], [4.33, 2.77, 5.71], [12.12, 8.91, 5.84], [11.49, 4.31, 11.16], [5.02, 8.48, 2.85], [9.82, 4.46, 3.19], [13.6, 9.99, 6.73], [13.6, 10.28, 13.51], [4.33, 4.76, 2.12], [13.15, 8.58, 12.44], [6.85, 0.46, 5.63], [10.63, 5.22, 7.21], [8.64, 6.5, 9.66], [1.92, 6.96, 0.88], [5.03, 6.93, 8.76], [5.98, 12.35, 5.87], [10.64, 6.05, 5.37], [2.41, 0.97, 2.7], [6.97, 6.8, 0.89], [10.03, 9.48, 2.06], [3.72, 8.81, 12.58], [4.79, 10.56, 2.42], [11.7, 12.96, 5.92], [3.78, 8.49, 4.57], [7.84, 0.95, 9.53], [0.95, 12.53, 4.95], [9.06, 10.19, 0.38], [13.07, 6.64, 3.35], [1.18, 5.52, 10.87], [5.57, 12.25, 9.2], [11.33, 0.91, 11.31], [13.7, 11.12, 9.97], [11.63, 10.74, 2.38], [3.52, 0.14, 11.28], [6.9, 8.31, 6.18], [7.92, 9.23, 4.65], [5.78, 10.81, 0.68], [10.43, 2.03, 7.63], [9.66, 0.36, 8.41], [3.24, 12.28, 12.42], [13.36, 9.84, 1.69], [3.98, 10.96, 9.15], [7.08, 3.68, 7.95], [6.96, 9.06, 11.5], [12.15, 7.67, 8.7], [7.38, 6.32, 5.92], [6.79, 11.71, 7.62], [1.33, 3.97, 3.83], [0.53, 1.67, 10.25], [12.6, 1.06, 9.65], [8.52, 3.92, 13.15], [4.41, 1.95, 8.84], [13.57, 13.61, 6.34], [5.38, 3.34, 1.06], [12.43, 5.18, 4.61], [11.85, 11.72, 9.44], [9.23, 10.57, 5.58], [7.85, 3.88, 3.08], [1.93, 8.42, 9.4], [10.59, 0.33, 1.35], [5.51, 1.49, 4.53], [0.79, 7.59, 4.33], [10.8, 11.49, 11.26], [12.42, 1.31, 12.86], [5.13, 5.6, 11.99], [8.34, 9.65, 10.05], [7.69, 11.61, 0.97], [2.14, 12.72, 0.26], [7.91, 2.91, 9.74], [2.12, 2.85, 13.5]]}}, "density": {"method": "The volume that VASP's r²SCAN+rVV10 gave after the learned potential's quench.", "known_error": "It was about 4% under the measured density in 32 chalcogenide glasses and films.", "g_per_cm3": 2.67}, "thermal_conductivity": {"method": "Calculated by the harmonic theory of Allen and Feldman, in r²SCAN+rVV10 without spin, by our plane-wave PAW DFT code. That relaxed the cell's atoms again at its volume, to 0.003 eV/Å, and found its force constants by perturbation theory, at 300 eV and Γ. They were interpolated to 4×4×4 wavevectors. The long-ranged forces of the Born charges are left out in this cell, where the filled and empty levels at that k-point, which may be a defect's, lie within 0.5 eV, and the levels there are smeared by 0.05 eV. A mode's diffusivity sums its couplings to the others by the heat flux, and we gave that sum's delta function a Gaussian's standard deviation of 0.62 meV, which is four spacings of the lower half of the modes. The modes have Bose–Einstein statistics, and the structure is frozen at every temperature. Anharmonicity, the long free paths of sound waves, any electrons' heat and a film's interfaces are left out.", "known_error": "It usually reads low, and it failed its check on changes. For about 35 chalcogenide glasses and films at room temperature, it gave a median of about 0.75 of the measured value, and 0.6 to 1.15 for eight in ten. Most bulk selenides read about 0.7, as did Ge₂Sb₂Te₅, the best-measured film, while one laboratory's films and two Te-rich glasses mostly read high. It followed the changes among bulk Ge–Ga–Se glasses, but among like tellurides it did worse than assuming none. Other temperatures are unchecked, and many such glasses soften or crystallise below 600 K.", "cautions": ["Some of these results are doubtful; see the notes after them."], "at_300_k_w_per_m_k": 0.176, "along_x_y_and_z_at_300_k_w_per_m_k": [0.219, 0.131, 0.177], "by_temperature_w_per_m_k": {"100 K": 0.153, "150 K": 0.166, "200 K": 0.171, "250 K": 0.174, "300 K": 0.176, "400 K": 0.178, "500 K": 0.179, "600 K": 0.179}, "notes_on_the_results": {"cautions": ["In this cell, some interpolated modes away from Γ are imaginary, and are left out."]}}, "run_times": ["r²SCAN+rVV10 relaxation, perturbation theory and Allen–Feldman sums in our DFT code (100 atoms): 529 s on 16 vCPUs (Intel Xeon)."]}